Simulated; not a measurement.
{"formula": "La5Ni2Ag", "space_group": "I4/mcm", "property": "electric field gradients and quadrupole couplings", "method": {"name": "r²SCAN", "program": "our DFT code", "known_error": "In our tests on 74 crystals, none a known magnet or with a U, 83 quadrupole couplings lay typically 10% from the measured ones, but small ones can be far off, and in four salts with nearly degenerate d orbitals Fe's Mössbauer splittings were mostly 1.6 to 3 times too large."}, "notes": ["The gradients are for atoms at rest. Vzz is the tensor's principal value of largest size. A coupling is the size of eQVzz/h, for the isotope's tabulated quadrupole moment Q (Stone, IAEA, INDC(NDS)-0833, 2021). A site's number counts its element's sites in the structure's order.", "The gradient at Ni is less sure than the known error says. In our repeats of gradients over 0.3 × 10²¹ V/m² that passed our other checks, our DFT code's and VASP's sizes differed by over a quarter at 17 of 48 sites of Ni and 12 of 44 of Ir, against 4% of all others.", "The gradients are those of the magnetic state, whose order, uneven filling of the orbitals or slight distortion can give a site a gradient or an asymmetry that the structure's symmetry forbids. Where it makes a site's atoms differ, the largest is given. An NQR line leaves out the hyperfine field of that order, which would split it."], "caution": "Some of these results are doubtful; see the notes after them.", "structure": {"cell": {"a": 8.063, "c": 13.531}, "sites": [["La", "4c", 0, 0, 0], ["La", "16l", 0.1589, 0.6589, 0.1367], ["Ni", "8h", 0.3805, 0.8805, 0], ["Ag", "4a", 0, 0, 0.25]], "relaxed_in": "r²SCAN", "starting_structure": "a calculated one from the Alexandria database"}, "values": {"sites": {"La1": {"Vzz_1e21_V_per_m2": 1.63, "asymmetry": 0.0, "Vzz_axis": "along c (towards a neighbouring Ag)", "isotope": "139La", "quadrupole_coupling_size_MHz": 8.1, "highest_NQR_line_MHz": 1.73}, "La2": {"Vzz_1e21_V_per_m2": 4.77, "asymmetry": 0.2, "Vzz_axis": "at 58° to its shortest bond (to Ni)", "isotope": "139La", "quadrupole_coupling_size_MHz": 23.8, "highest_NQR_line_MHz": 5.07}, "Ni": {"Vzz_1e21_V_per_m2": -4.46, "asymmetry": 0.15, "isotope": "61Ni", "quadrupole_coupling_size_MHz": 17.5, "highest_NQR_line_MHz": 8.77}, "Ag": {"Vzz_1e21_V_per_m2": -1.69, "asymmetry": 0.0}}}, "ground_state": {"method": "r²SCAN", "program": "our DFT code", "energy_above_hull_meV_per_atom": 27, "magnetic_order": "ferromagnetic"}, "notes_on_the_results": {"notes": ["At La1, a coarser mesh of k-points changes the gradient by 8%.", "At Ni and Ag, a coarser mesh of k-points may change the gradient by up to a quarter, or by 0.04 × 10²¹ V/m² where it is small.", "The remaining notes are on the crystal's structure and ground state.", "DFT often gives a metal weak moments that the real one lacks, so this one's may not be real."]}, "run_times": {"this_property": ["Our DFT code, r²SCAN single point with electric field gradients, 2 runs (16 atoms, spin-polarised): 25 s (200 k-points) and 48 s (432 k-points) on 16 vCPUs (AMD EPYC)."]}}